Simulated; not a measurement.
{"series": "S between two crystals of W(110)", "what_changes": "its amount", "about": "These values are gathered from the members' own records, and the series may have further members that aren't given here. A pair of members is compared in the methods that have both. The methods disagree on it if two put it in opposite orders, each by more than any stated margin, and it's otherwise too close to tell if one is within that margin. Signs are counted likewise. A percentage is null where the mean size is within the margin. Agreement between methods doesn't show that they're right.", "quantities": [{"quantity": "the specific resistance at 300 K, in fΩ m²", "methods_and_checks": ["Landauer transmission at zero bias between perfect leads, by plane-wave DFT, with every method on one structure. The value is 1/G − (1/G₁ + 1/G₂)/2, where G₁ and G₂ are the ballistic conductances of the two leads alone. A join with foreign atoms is in the lowest form that was found with the conductors' faces free to rearrange, and not as a process would leave it. Leads of one conductor are aligned or twinned, so their clean join has no ordinary grain boundary and little or no resistance, whereas two conductors' has its own. Its values can differ twofold between nearly tied forms, or between repeats. This method missed its lab check. On sharp joins of 27 pairs of elemental metals, the main method differed from the resistances measured in cold, mostly sputtered multilayers by a factor of 1.8 on average, with 16 too high, and several off by over threefold. A magnet counted by a quarter of the sum of its two spins' resistances. Without the 4 pairs that mix most in those samples the mean factor was 1.6. Where two pairs' measurements differ by over 75%, it ordered them rightly 83% of the time. Through a layer of h-BN it was many orders of magnitude under the one measurement, whose transferred sheet may not have been in clean contact. We found no usable measurement for a conducting liner, a residue or a compound's join."], "members": [{"member": "about 3 S atoms per nm²", "note": "It has 3.5 per nm². From the bottom up, the repeat's layers of atoms around the S are 8 W / 8 W / 1 S / 7 W / 1 S / 8 W / 8 W, with 2.2, 1.5, 0.8, 0.8, 1.5 and 2.2 Å between their mean heights. Those foreign atoms have 1 bond to each other. The plane there that the fewest bonds between the leads' atoms cross has 84% as many as in the lower crystal, counting a bond as fading from 2.83 to 3.16 Å. Other forms, in r²SCAN: 0.603 (0.04 J/m² higher).", "r²SCAN": 0.602, "PBEsol": 0.553, "LAK": 0.649, "PBEsol+SOC": 0.707}, {"member": "about 7.5 S atoms per nm²", "note": "It has 7.0 per nm². From the bottom up, the repeat's layers of atoms around the S are 8 W / 8 W / 1 S / 5 W + 1 S / 1 S / 7 W + 1 S / 8 W, with 2.2, 1.7, 0.6, 0.6, 1.7 and 2.2 Å between their mean heights. The plane there that the fewest bonds between the leads' atoms cross has 60% as many as in the lower crystal, counting a bond as fading from 2.83 to 3.16 Å. Other forms, in r²SCAN: 1.62 (0.01 J/m² higher) and 1.25 (0.04 J/m² higher).", "r²SCAN": 1.63, "PBEsol": 1.48, "LAK": 1.83, "PBEsol+SOC": 1.72}, {"member": "about 12 S atoms per nm²", "note": "It has 12.3 per nm². From the bottom up, the repeat's layers of atoms around the S are 8 W / 8 W / 3 S / 4 S / 8 W / 8 W, with 2.2, 1.7, 2.7, 1.7 and 2.2 Å between their mean heights. One plane there is crossed by no bond of under 3.16 Å between the leads' atoms. Other forms, in r²SCAN: 92.1 (0.04 J/m² higher) and 32.7 (0.06 J/m² higher).", "r²SCAN": 37.7, "PBEsol": 30.4, "LAK": 39.7, "PBEsol+SOC": 32.9}], "agreement": {"margin": 0.02, "all methods": {"on_each_member's_sign": {"agree": 3, "disagree": 0}, "on_each_pair's_order": {"agree": 3, "disagree": 0}}, "PBEsol against r²SCAN": {"on_each_member's_sign": {"agree": 3, "disagree": 0}, "on_each_pair's_order": {"agree": 3, "disagree": 0}, "mean_difference": -2.5, "mean_absolute_difference_as_percent_of_the_mean_size": 18.8, "mean_absolute_difference_in_changes_between_members_as_percent_of_their_mean_size": 19.5}, "LAK against r²SCAN": {"on_each_member's_sign": {"agree": 3, "disagree": 0}, "on_each_pair's_order": {"agree": 3, "disagree": 0}, "mean_difference": 0.749, "mean_absolute_difference_as_percent_of_the_mean_size": 5.6, "mean_absolute_difference_in_changes_between_members_as_percent_of_their_mean_size": 5.3}, "PBEsol+SOC against r²SCAN": {"on_each_member's_sign": {"agree": 3, "disagree": 0}, "on_each_pair's_order": {"agree": 3, "disagree": 0}, "mean_difference": -1.54, "mean_absolute_difference_as_percent_of_the_mean_size": 12.5, "mean_absolute_difference_in_changes_between_members_as_percent_of_their_mean_size": 13.2}}}, {"quantity": "the least work of separation that was found, with the foreign atoms free to take either face, in J/m²", "methods_and_checks": ["Plane-wave DFT, at 0 K, with the other methods as single points. A join with foreign atoms is in the lowest form that was found with the conductors' faces free to rearrange, and not as a process would leave it. Leads of one conductor are aligned or twinned, so their clean join has no ordinary grain boundary and little or no resistance, whereas two conductors' has its own. Its values can differ twofold between nearly tied forms, or between repeats. The work of separation is the least that was found for a cut at the join, with the foreign atoms free to take any place on either face, so a fast crack may need more. The leads' atoms only relax after each such move, though that can rebuild a face. None comes from or goes to the bulk on parting, so the faces keep any vacancies of the join. Works of adhesion missed our lab check, on 12 similar pairs, nearly all with Cu. Clean cells at 0 K differed from the measurements, most of which were made hot, by 99% of their size on average (10 too high)."], "members": [{"member": "about 3 S atoms per nm²", "note": "It has 3.5 per nm². From the bottom up, the repeat's layers of atoms around the S are 8 W / 8 W / 1 S / 7 W / 1 S / 8 W / 8 W, with 2.2, 1.5, 0.8, 0.8, 1.5 and 2.2 Å between their mean heights. Those foreign atoms have 1 bond to each other. The plane there that the fewest bonds between the leads' atoms cross has 84% as many as in the lower crystal, counting a bond as fading from 2.83 to 3.16 Å.", "r²SCAN": 4.59, "PBEsol": 4.96, "RPBE": 3.88}, {"member": "about 7.5 S atoms per nm²", "note": "It has 7.0 per nm². From the bottom up, the repeat's layers of atoms around the S are 8 W / 8 W / 1 S / 5 W + 1 S / 1 S / 7 W + 1 S / 8 W, with 2.2, 1.7, 0.6, 0.6, 1.7 and 2.2 Å between their mean heights. The plane there that the fewest bonds between the leads' atoms cross has 60% as many as in the lower crystal, counting a bond as fading from 2.83 to 3.16 Å. On parting, 1 W of the leads moved by over 1 Å (up to 2.8), and the work includes whatever that rebuilding gains.", "r²SCAN": 3.12, "PBEsol": 3.65, "RPBE": 2.54}, {"member": "about 12 S atoms per nm²", "note": "It has 12.3 per nm². From the bottom up, the repeat's layers of atoms around the S are 8 W / 8 W / 3 S / 4 S / 8 W / 8 W, with 2.2, 1.7, 2.7, 1.7 and 2.2 Å between their mean heights. One plane there is crossed by no bond of under 3.16 Å between the leads' atoms. A small or negative work, as in r²SCAN, PBEsol and RPBE, is unsure, since these methods have no long-range dispersion and only r²SCAN relaxed the gap. A negative one can mean that the rearranged halves lie lower, or that the faces repel at that gap in that method.", "r²SCAN": 0.08, "PBEsol": 0.06, "RPBE": -0.1}], "agreement": {"margin": 0.05, "all methods": {"on_each_member's_sign": {"agree": 2, "disagree": 1}, "on_each_pair's_order": {"agree": 3, "disagree": 0}}, "PBEsol against r²SCAN": {"on_each_member's_sign": {"agree": 3, "disagree": 0}, "on_each_pair's_order": {"agree": 3, "disagree": 0}, "mean_difference": 0.293, "mean_absolute_difference_as_percent_of_the_mean_size": 11.8, "mean_absolute_difference_in_changes_between_members_as_percent_of_their_mean_size": 12.2}, "RPBE against r²SCAN": {"on_each_member's_sign": {"agree": 2, "disagree": 1}, "on_each_pair's_order": {"agree": 3, "disagree": 0}, "mean_difference": -0.49, "mean_absolute_difference_as_percent_of_the_mean_size": 18.9, "mean_absolute_difference_in_changes_between_members_as_percent_of_their_mean_size": 11.8}}}]}